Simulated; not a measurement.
{"formula": "C10H12FeN6O2PdS4", "space_group": "P-1", "property": "altermagnetism and spin splitting", "method": {"name": "r²SCAN+rVV10", "program": "dft", "known_error": "Its classing of a given order agreed with a second analysis for all 137 antiferromagnets in our tests, so it is as sure as the calculated order and structure."}, "notes": ["The remaining notes are on the crystal's structure and ground state.", "Without a U, the gap in r²SCAN+rVV10 of a compound with moments on an open d shell can be several times too narrow.", "r²SCAN+rVV10 can choose the wrong magnetic order, or give one to a crystal that really has none."], "values": {"is_altermagnet": false, "largest_spin_moment_within_a_sphere_μB": 3.58}, "structure": {"cell": {"a": 7.306, "b": 7.803, "c": 8.214, "alpha": 90.89, "beta": 92.73, "gamma": 69.87}, "sites": [["Fe", "1a", 0, 0, 0], ["Pd", "1h", 0.5, 0.5, 0.5], ["C", "2i", 0.0147, 0.4263, 0.3509], ["C", "2i", 0.0167, 0.3245, 0.4888], ["C", "2i", 0.2853, 0.8932, 0.3241], ["C", "2i", 0.3004, 0.1841, 0.9176], ["C", "2i", 0.3597, 0.6885, 0.8396], ["O", "2i", 0.0967, 0.2095, 0.921], ["N", "2i", 0.0023, 0.3982, 0.6373], ["N", "2i", 0.1868, 0.9537, 0.2075], ["N", "2i", 0.2233, 0.8064, 0.884], ["H", "2i", 0.0267, 0.366, 0.2301], ["H", "2i", 0.0362, 0.2739, 0.8173], ["H", "2i", 0.0296, 0.1822, 0.4793], ["H", "2i", 0.3191, 0.314, 0.8929], ["H", "2i", 0.3664, 0.1345, 0.0369], ["H", "2i", 0.3701, 0.0851, 0.824], ["S", "2i", 0.4175, 0.8179, 0.4919], ["S", "2i", 0.4465, 0.4784, 0.2166]], "relaxed_in": "r²SCAN+rVV10", "starting_structure": "a measured one from the Crystallography Open Database"}, "ground_state": {"method": "r²SCAN+rVV10", "program": "dft", "energy_above_hull_meV_per_atom": 281, "magnetic_order": "antiferromagnetic"}, "notes_on_the_results": {"notes": ["In the calculated order, spins are parallel out to 7.31 Å, and opposed in all of the Fe–Fe pairs at 7.80 Å and in all at 8.21 Å. The real crystal's pattern can be another.", "It isn't an altermagnet, since a translation takes one spin's atoms to the other's, which makes the two spins' bands the same at every k-point. None of the orders that were searched is one.", "The remaining notes are on the crystal's structure and ground state.", "Its volume ends 5% smaller than in the measured structure from which it began. The calculation leaves out thermal and zero-point expansion."]}}